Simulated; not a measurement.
{"formula": "IrGe", "space_group": "Pnma", "property": "relaxed structure and ground state", "method": {"name": "HSEsol", "program": "dft", "in_general": "The crystal is relaxed with density functional theory in a plane-wave PAW code, using HSEsol, a hybrid of PBEsol with a quarter of exact exchange at short range, with spin. DFT starts from a learned potential's guess (PET-MAD or PET-OMat) where that lies near the starting structure, and from the starting structure too where the guess goes far. A few collinear magnetic orders are tried wherever a moment survives, and the relaxation keeps the starting symmetry unless such an order lowers it. All this is at 0 K, for perfectly ordered crystals, without zero-point energy, spin–orbit coupling, a Hubbard U or long-range dispersion forces. Here r²SCAN relaxes each crystal first and searches its magnetic orders. HSEsol then relaxes it again on a coarser k-mesh, and its energy is corrected to the usual mesh by the change that r²SCAN shows between the two. In HSE06, where we tested it, that leaves an error of about 2 meV per atom in an insulator, and up to 20 in a metal. Where both functionals give a crystal no moments and a gap of over 0.15 eV, and r²SCAN shows that the coarser mesh displaces its structure, that is corrected in the same way.", "caveats": ["HSEsol keeps HSE06's screening length, which HSE06's authors chose partly by its agreement with 13 solids' measured band gaps."]}, "notes": ["HSEsol began from r²SCAN's result, and ran on a coarser k-mesh. Its energy is corrected to the usual mesh by the change that r²SCAN shows between the two, which in a metal leaves it uncertain by 5 to 20 meV per atom."], "values": {"volume_Å3_per_atom": 15.06, "density_g_per_cm3": 14.6, "formation_energy_eV_per_atom": -0.464, "band_gap_eV": 0.0, "magnetic_order": "none"}, "structure": {"cell": {"a": 5.565, "b": 3.443, "c": 6.29}, "sites": [["Ir", "4c", 0.0022, 0.25, 0.2067], ["Ge", "4c", 0.1899, 0.25, 0.5725]], "relaxed_in": "HSEsol", "starting_structure": "a measured one from the Crystallography Open Database", "before_relaxation": {"space_group": "Pnma", "cell": {"a": 5.611, "b": 3.49, "c": 6.281}, "sites": [["Ir", "4c", 0.01, 0.25, 0.192], ["Ge", "4c", 0.185, 0.25, 0.59]]}}, "measured": ["Measured at an unlisted temperature: a = 5.611 Å, b = 3.490 Å and c = 6.281 Å (Wyckoff, Crystal Structures, volume 1, 1963; COD 9008933). The relaxed volume is 2.0% smaller. In the measured cell, the relaxed fractional coordinates put every atom within 0.12 Å of its measured place."], "notes_on_the_results": {"notes": ["Relaxed IrGe: space group Pnma, 8 atoms in the primitive cell, 15.06 Å³ per atom, 14.60 g/cm³", "Neighbours: Ir has 6 Ge at 2.46 to 2.57 Å and 4 Ir (2 at 2.84 and 2 at 3.12 Å). Ge has 6 Ir at 2.46 to 2.57 Å and 2 Ge at 2.87 Å.", "Formation energy: −0.464 eV per atom, from fcc Ir (space group Fm-3m) and Ge (space group Fd-3m).", "Magnetism: no moments. No lower state with moments came from a search in r²SCAN, or from a start with high spins in HSEsol.", "r²SCAN had relaxed the crystal to 15.63 Å³ per atom.", "Band gap (HSEsol): none, so it is a metal."]}, "run_times": {"this_calculation": ["r²SCAN single point, 7 runs (8 atoms): from 5 s (108 k-points) to 22 s (72 k-points, spin-polarised) on 4 vCPUs, summing to 94 s.", "r²SCAN relaxation (8 atoms, 320 k-points, 6 steps): 6 s on 16 vCPUs (AMD EPYC).", "r²SCAN relaxation (8 atoms, 672 k-points, 6 steps): 67 s on 4 vCPUs (Intel Xeon Platinum 8259CL).", "HSEsol single point, 3 runs (8 atoms, 108 k-points): from 56 s to 3.6 min (spin-polarised) on 16 vCPUs, summing to 7.8 min.", "HSEsol relaxation (8 atoms, 108 k-points, 7 steps): 7.5 min on 16 vCPUs (Intel Xeon).", "Together these used 4.3 vCPU-hours."]}}